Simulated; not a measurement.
{"formula": "Y6CoBi2", "space_group": "P-62m", "property": "orbital make-up of the electronic states", "method": {"name": "r²SCAN+rVV10, with Löwdin's projections of the states", "program": "our DFT code", "known_error": "In our tests on 61 crystals, our DFT code and VASP agreed within 0.05 eV on a centre and 1 point on a share nine times in ten, but another choice of orbitals often changes a share by 10 to 60% of itself, and typically moves a centre by 0.1 eV, or by 0.3 for an early metal's d and 0.7 for a metal's p."}, "notes": ["Our DFT code projects the states on free atoms' orbitals, made orthogonal by Löwdin's method, and our own script averages over energy, so counts and shares are approximate.", "A shell's centre is the mean energy of the middle 80% of its filled states, over all its element's atoms, and its marks are the means around their 10% and 90% points. Its count includes its share of the bonds, so a formally empty shell has one too.", "Energies are from the Fermi level, and states are counted down to −12 eV, or −17 for Y 4d, Bi 6s and Bi 6p. A shell may have gaps between its marks, so its centre is a mean and needn't be a level. Weight in a distant band can pull a mark far out, and the centre too.", "Densities of states are of both spins, and are converged to about 5%, except beside narrow peaks and in dips. Those at the Fermi level are averaged over about 0.1 eV, so beside a steep edge they take in its tail.", "The rest of the states lies in shells that aren't named, such as most elements' outer s, or in no orbital, as between the atoms. Most metals' empty p shells aren't projected on, so their neighbours' counts and shares take in part of that weight.", "The d shell of Y is wide enough to take in part of the neighbours' states, so its weight in the filled states and at the Fermi level can be too high.", "These states are calculated without spin–orbit coupling, which would split Bi 6p.", "The remaining notes are on the crystal's structure and ground state.", "r²SCAN puts the magnetic metals Cr, Fe and Co too low in energy beside many of their compounds, so one that has been made can seem unstable, most of all where that element is among its competing phases.", "r²SCAN+rVV10 can give a metal moments that are too large, or that the real one lacks, and can choose the wrong order."], "values": {"filled_shells": {"Y 4d": {"electrons_per_atom": 2.1, "centre_eV": -1.6, "lower_mark_eV": -4.4, "upper_mark_eV": -0.3}, "Co 3d": {"electrons_per_atom": 7.8, "centre_eV": -1.78, "lower_mark_eV": -2.4, "upper_mark_eV": -0.7}, "Bi 6s": {"electrons_per_atom": 1.6, "centre_eV": -11.38, "lower_mark_eV": -11.7, "upper_mark_eV": -10.3}, "Bi 6p": {"electrons_per_atom": 3.8, "centre_eV": -3.01, "lower_mark_eV": -4.2, "upper_mark_eV": -1.3}}, "states_at_the_fermi_level_per_eV_per_atom": 0.55, "mean_states_per_eV_per_atom_in_ranges_from_the_fermi_level": {"−1.5 to 0 eV": 1.02, "−0.3 to 0 eV": 0.61, "0 to 0.3 eV": 0.63, "0 to 1.5 eV": 0.87}, "shares_at_the_fermi_level_percent": {"Y 4d": 78, "Co 3d": 6, "Bi 6p": 3, "the rest": 13}, "states_at_the_fermi_level_per_eV_per_atom_of_its_element": {"Y 4d": 0.64, "Co 3d": 0.3, "Bi 6s": 0.009, "Bi 6p": 0.064}}, "structure": {"cell": {"a": 8.334, "c": 4.149}, "sites": [["Y", "3f", 0.3979, 0, 0], ["Y", "3g", 0.7643, 0, 0.5], ["Co", "1a", 0, 0, 0], ["Bi", "2d", "1/3", "2/3", 0.5]], "relaxed_in": "r²SCAN+rVV10", "starting_structure": "a calculated one from the Materials Project"}, "ground_state": {"method": "r²SCAN+rVV10", "program": "our DFT code", "energy_above_hull_meV_per_atom": 15, "magnetic_order": "ferromagnetic"}, "notes_on_the_results": {"notes": ["Within 1.5 eV of the Fermi level the density of states, per eV and atom and averaged over about 0.1 eV, is highest (1.77) at −1.25 eV. It stays above half of that from −1.43 to −0.83 eV. Within 1.5 eV of the Fermi level it is lowest (0.54) at −0.05 eV."]}, "run_times": {"this_property": ["Our DFT code, r²SCAN+rVV10 single point with density of states (9 atoms, 225 k-points, 1,296-point k-mesh for the density of states, spin-polarised): 85 s on 16 vCPUs (Intel Xeon)."]}}